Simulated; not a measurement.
{"formula": "Ca2Fe3Sb(PO4)6", "space_group": "R3", "property": "orbital make-up of the electronic states", "method": {"name": "r²SCAN+U (U = 2.5 eV on Fe), with Löwdin's projections of the states", "program": "our DFT code", "known_error": "In our tests on eleven compounds of Cr to Ni, VASP's U, which acts on other orbitals than our DFT code's, gave the d states 1 to 9 points more of the valence edge, in one made the lowest empty state another band's, and moved the d states' centre up by up to 0.4 eV and the anion's p down by up to 0.6 in the five where those were compared, while another choice of orbitals often changes a share by 10 to 60% of itself."}, "notes": ["Our DFT code projects the states on free atoms' orbitals, made orthogonal by Löwdin's method, and our own script averages over energy, so counts and shares are approximate.", "A shell's centre is the mean energy of the middle 80% of its filled states, over all its element's atoms, and its marks are the means around their 10% and 90% points. Its count includes its share of the bonds, so a formally empty shell has one too.", "What a shell has below the lowest energy that is counted, as in the 2s bands of N, O and F, is left out, so its count can be short.", "Energies are from the valence-band top, and states are counted down to −12 eV, or −17 for Sb 5s. A shell may have gaps between its marks, so its centre is a mean and needn't be a level. Weight in a distant band can pull a mark far out, and the centre too.", "The U lowers the filled states of the shell that it acts on and raises the empty ones, so these figures depend on its size.", "The shares of the highest filled and the lowest empty state are means over any states that are degenerate with them. Those within 0.3 eV can differ, since a flatter band nearby can outweigh that state.", "The rest of the states lies in shells that aren't named, such as most elements' outer s, or in no orbital, as between the atoms. Most metals' empty p shells aren't projected on, so their neighbours' counts and shares take in part of that weight.", "The empty d shell of Ca is projected on for the shares, and not for the counts.", "The d shell of Ca is wide enough to take in part of the neighbours' states, so its weight in the filled states can be too high.", "These states are calculated without spin–orbit coupling, which would split Sb 5p.", "The remaining notes are on the crystal's structure and ground state.", "In our tests on oxides, the gap in r²SCAN with a U missed measured ones by 0.5 eV on average, and was about as often too wide as too narrow.", "r²SCAN+U can choose the wrong magnetic order, or give one to a crystal that really has none."], "structure": {"cell": {"a": 8.589, "c": 21.857}, "sites": [["Ca", "3a", 0, 0, -0.0007], ["Ca", "3a", 0, 0, 0.4941], ["Fe", "3a", 0, 0, 0.1422], ["Fe", "3a", 0, 0, 0.3468], ["Fe", "3a", 0, 0, 0.6404], ["Sb", "3a", 0, 0, 0.8478], ["P", "9b", 0.001, 0.2908, 0.2436], ["P", "9b", 0.0418, 0.6689, 0.4096], ["O", "9b", 0.0105, 0.2014, 0.1853], ["O", "9b", 0.0066, 0.8117, 0.6867], ["O", "9b", 0.0269, 0.1838, 0.9093], ["O", "9b", 0.0199, 0.8345, 0.4112], ["O", "9b", 0.15, 0.6889, 0.4701], ["O", "9b", 0.1466, 0.4598, 0.9686], ["O", "9b", 0.1603, 0.4825, 0.2442], ["O", "9b", 0.1701, 0.6957, 0.7455]], "relaxed_in": "r²SCAN+U (U = 2.5 eV on Fe)", "starting_structure": "a calculated one from the Materials Project"}, "values": {"filled_shells": {"Fe 3d": {"electrons_per_atom": 5.6, "centre_eV": -5.81, "lower_mark_eV": -7.8, "upper_mark_eV": -1.9}, "Sb 5s": {"electrons_per_atom": 0.7, "centre_eV": -10.55, "lower_mark_eV": -11.4, "upper_mark_eV": -4.7}, "Sb 5p": {"electrons_per_atom": 1.1, "centre_eV": -7.31, "lower_mark_eV": -9.3, "upper_mark_eV": -3.4}, "P 3p": {"electrons_per_atom": 1.0, "centre_eV": -5.25, "lower_mark_eV": -7.6, "upper_mark_eV": -2.5}, "O 2p": {"electrons_per_atom": 5.1, "centre_eV": -3.07, "lower_mark_eV": -7.1, "upper_mark_eV": -0.7}}, "shares_within_0.3_eV_of_the_valence_band_top_percent": {"O 2p": 97, "Fe 3d": 1, "the rest": 1}, "shares_within_0.3_eV_of_the_conduction_band_bottom_percent": {"Fe 3d": 90, "O 2p": 8, "P 3p": 1, "the rest": 1}, "shares_of_the_highest_filled_state_percent": {"O 2p": 99, "the rest": 1}, "shares_of_the_lowest_empty_state_percent": {"Fe 3d": 89, "O 2p": 7, "P 3p": 1, "Sb 5s": 1, "the rest": 2}, "other_spins_edge_below_the_valence_band_top_eV": 0.06, "other_spins_edge_above_the_conduction_band_bottom_eV": 0.1, "top_and_bottom_have_opposite_spins": false}, "ground_state": {"method": "r²SCAN+U", "program": "our DFT code", "energy_above_hull_meV_per_atom": 9, "magnetic_order": "ferrimagnetic"}, "run_times": {"this_property": ["Our DFT code, r²SCAN+U single point with density of states, 2 runs (36 atoms, 4×4×4 k-mesh, 8×8×8 k-mesh for the density of states, spin-polarised): 4.3 min each on 16 vCPUs (AMD EPYC).", "Of these, the runs added for the analysis of the shells (methods run: r²SCAN+U) used 68 vCPU-minutes.", "Of these, the runs added for the analysis of the band edges (methods run: r²SCAN+U) used 69 vCPU-minutes.", "A calculation may also rest on runs that weren't added for it."]}}